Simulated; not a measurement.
{"formula": "BaSrCaFeO6", "space_group": "F-43m", "property": "electric field gradients and quadrupole couplings", "method": {"name": "r²SCAN+U (U = 2.5 eV on Fe)", "program": "dft", "known_error": "In our tests on 74 crystals, none a known magnet or with a U, 83 quadrupole couplings lay typically 10% from the measured ones, but small ones can be far off, and in four salts with nearly degenerate d orbitals Fe's Mössbauer splittings were mostly 1.6 to 3 times too large."}, "notes": ["The gradients are for atoms at rest. Vzz is the tensor's principal value of largest size. A coupling is the size of eQVzz/h, for the isotope's tabulated quadrupole moment Q (Stone, IAEA, INDC(NDS)-0833, 2021).", "The gradients are those of the magnetic state, whose order, uneven filling of the orbitals or slight distortion can give a site a gradient or an asymmetry that the structure's symmetry forbids. Where it makes a site's atoms differ, the largest is given. An NQR line leaves out the hyperfine field of that order, which would split it.", "The remaining notes are on the crystal's structure and ground state.", "r²SCAN+U can choose the wrong magnetic order, or give one to a crystal that really has none."], "caution": "The crystal's structure or ground state is in some doubt; see the notes after the results.", "structure": {"cell": {"a": 8.15}, "sites": [["Ba", "4a", 0, 0, 0], ["Sr", "4b", 0.5, 0.5, 0.5], ["Ca", "4c", 0.25, 0.25, 0.25], ["Fe", "4d", 0.75, 0.75, 0.75], ["O", "24g", 0.5243, 0.25, 0.25]], "relaxed_in": "r²SCAN+U (U = 2.5 eV on Fe)", "starting_structure": "a calculated one from the Materials Project"}, "values": {"sites": {"Ba": {"Vzz_1e21_V_per_m2": 0.0}, "Sr": {"Vzz_1e21_V_per_m2": 0.0}, "Ca": {"Vzz_1e21_V_per_m2": 0.0}, "Fe": {"Vzz_1e21_V_per_m2": 0.0}, "O": {"Vzz_1e21_V_per_m2": 6.2, "asymmetry": 0.28, "Vzz_axis": "along ⟨100⟩ (towards a neighbouring Fe)", "isotope": "17O", "quadrupole_coupling_size_MHz": 3.84, "highest_NQR_line_MHz": 1.13}}}, "ground_state": {"method": "r²SCAN+U", "program": "dft", "energy_above_hull_meV_per_atom": 98, "magnetic_order": "ferromagnetic"}, "notes_on_the_results": {"notes": ["By Löwdin's projections, O's p orbital along the axis of Vzz holds 1.53 electrons, and the two across it 1.68 each on average. These counts move charge from anions to cations, so they compare only between sites with like neighbours, and to about 0.03 electron. In our tests an imbalance of under 0.2 electron followed the gradient poorly.", "The remaining notes are on the crystal's structure and ground state.", "The Fe ions lie on a symmetry axis and, by a rough count from the net moment, may have their d level partly filled. Uniform strains that split it led to no clearly lower state, but no run started from a Jahn–Teller distortion that alternates from ion to ion. So r²SCAN+U could have missed a gap that needs such a distortion, or an order of the orbitals or charges.", "The electrons with a U may settle in several states, and this is the lowest that a search found in this cell.", "The crystal comes out as a metal with its U, which suits insulators: a U favours moments, and an order of charges or orbitals that would open a gap can be missed."]}, "run_times": {"this_property": ["r²SCAN+U single point with electric field gradients (10 atoms, 14×14×14 k-mesh, spin-polarised): 31 s on 16 vCPUs (AMD EPYC).", "r²SCAN+U single point with electric field gradients (10 atoms, 11×11×11 k-mesh, spin-polarised): 66 s on 4 vCPUs (AMD EPYC).", "r²SCAN+U single point (10 atoms, 1,024 k-points, spin-polarised): 62 s on 4 vCPUs (AMD EPYC).", "Together these used 17 vCPU-minutes."]}}